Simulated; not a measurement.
{"formula": "C14H26CdN2O12", "space_group": "P-1", "property": "Seebeck coefficient against doping and temperature", "of": {"carriers": "holes"}, "method": {"name": "Boltzmann equation at a constant relaxation time, on r²SCAN's bands with spin–orbit coupling and without rVV10", "program": "The DFT code and BoltzTraP2 26.3.1", "known_error": "In our only tests with gaps over 1 eV in r²SCAN, on three oxides and TiCoSb, whose gaps reach 2.2 eV, it fell short of all 14 measured coefficients, typically by a third. Our checks add no k-points between the lines that a note describes, so a value can occasionally be off by several times what they show, above all where many bands cross near an edge, as in a supercell."}, "notes": ["Each mass is that of one parabolic band with as many holes and the same conductivity or Seebeck coefficient.", "The values without an axis are for grains of all orientations side by side. In so low a symmetry the axes are the conductivity's principal ones, which are found anew at each doping and temperature.", "While one sign of carrier conducts, the coefficient depends on how the relaxation time changes with energy, and not on its length. The second set of values has scattering in proportion to the density of states, which in doped crystals missed measurements by more, nearly always falling short, and sometimes had the wrong sign.", "Doping only moves the Fermi level in the static crystal's bands, which is crude at 10²¹ per cm³. Phonon drag and polarons are left out, and whether the crystal can be so doped or so heated isn't calculated.", "The remaining notes are on the crystal's structure and ground state.", "The gap in r²SCAN+rVV10 is typically 20 to 30% too narrow, by our tests."], "caution": "Some of these results are doubtful; see the notes after them.", "structure": {"cell": {"a": 6.856, "b": 7.74, "c": 9.915, "alpha": 80.62, "beta": 88.59, "gamma": 70.16}, "sites": [["N", "2i", 0.0588, 0.7924, 0.2007], ["H", "2i", 0.0583, -0.0117, 0.6923], ["H", "2i", 0.1048, 0.1795, 0.4808], ["H", "2i", 0.126, 0.3444, 0.3107], ["H", "2i", 0.1621, 0.5574, 0.1089], ["H", "2i", 0.2603, 0.1033, 0.1694], ["H", "2i", 0.2459, 0.2107, 0.0185], ["H", "2i", 0.3312, 0.7671, 0.8591], ["H", "2i", 0.423, 0.8032, 0.9948], ["H", "2i", 0.3684, 0.3949, 0.8303], ["H", "2i", 0.4062, 0.9072, 0.4015], ["H", "2i", 0.4345, 0.1831, 0.8107], ["H", "2i", 0.4125, 0.3765, 0.602], ["H", "2i", 0.5109, 0.0476, 0.3361], ["Cd", "1a", 0, 0, 0], ["C", "2i", 0.011, 0.5611, 0.4371], ["C", "2i", 0.0151, 0.1378, 0.6863], ["C", "2i", 0.0416, 0.2469, 0.5674], ["C", "2i", 0.0852, 0.4902, 0.3177], ["C", "2i", 0.1068, 0.6094, 0.2031], ["C", "2i", 0.3923, 0.6554, 0.637], ["C", "2i", 0.4499, 0.4988, 0.5582], ["O", "2i", 0.1625, 0.1786, 0.0942], ["O", "2i", 0.3201, 0.8616, 0.9187], ["O", "2i", 0.3451, 0.6171, 0.76], ["O", "2i", 0.3956, 0.8125, 0.5808], ["O", "2i", 0.3886, 0.2671, 0.8782], ["O", "2i", 0.4326, 0.9704, 0.3123]], "relaxed_in": "r²SCAN+rVV10", "starting_structure": "a measured one from the Crystallography Open Database"}, "values": {"net_doping_per_cm3": [1e+18, 1e+19, 1e+20, 1e+21], "seebeck_coefficient_microvolt_per_K": {"300 K": [788, 589, 391, 194], "600 K": [824, 625, 426, 225], "900 K": [839, 641, 442, 241]}, "seebeck_coefficient_with_scattering_by_density_of_states_microvolt_per_K": {"300 K": [761, 563, 366, 188], "600 K": [843, 644, 446, 250], "900 K": [864, 665, 467, 267]}, "seebeck_coefficient_by_axis_microvolt_per_K": {"best conducting": {"300 K": [790, 592, 393, 197], "600 K": [822, 623, 424, 223], "900 K": [832, 634, 435, 233]}, "second": {"300 K": [779, 581, 383, 186], "600 K": [822, 624, 425, 225], "900 K": [842, 643, 444, 244]}, "third": {"300 K": [793, 595, 397, 201], "600 K": [854, 655, 457, 260], "900 K": [902, 704, 506, 309]}}, "conductivity_over_relaxation_time_1e18_per_ohm_m_s": {"300 K": [0.0014, 0.014, 0.13, 1.2], "600 K": [0.00089, 0.0089, 0.088, 0.83], "900 K": [0.00069, 0.0069, 0.069, 0.66]}, "conductivity_over_relaxation_time_by_axis_1e18_per_ohm_m_s": {"best conducting": {"300 K": [0.0029, 0.029, 0.28, 2.6], "600 K": [0.0019, 0.019, 0.19, 1.8], "900 K": [0.0014, 0.015, 0.14, 1.4]}, "second": {"300 K": [0.00098, 0.0097, 0.096, 0.84], "600 K": [0.00062, 0.0061, 0.061, 0.57], "900 K": [0.00048, 0.0048, 0.048, 0.46]}, "third": {"300 K": [0.0002, 0.002, 0.02, 0.18], "600 K": [0.00015, 0.0015, 0.015, 0.15], "900 K": [0.00015, 0.0015, 0.015, 0.15]}}, "fermi_level_below_the_valence_band_top_eV": {"300 K": [-0.19, -0.13, -0.07, 0.0], "600 K": [-0.42, -0.3, -0.18, -0.06], "900 K": [-0.66, -0.48, -0.3, -0.12]}, "conductivity_mass_in_electron_masses": {"300 K": [21, 21, 21, 23], "600 K": [32, 32, 32, 34], "900 K": [41, 41, 41, 43]}, "seebeck_mass_in_electron_masses": {"300 K": [9.8, 9.7, 9.7, 9.1], "600 K": [6.4, 6.4, 6.4, 6.0], "900 K": [4.9, 4.8, 4.8, 4.5]}, "highest_power_factor_over_relaxation_time_1e10_W_per_m_K2_s": {"300 K": 4.5, "600 K": 4.2, "900 K": 3.8}, "doping_at_that_power_factor_per_cm3": {"300 K": 1e+21, "600 K": 1e+21, "900 K": 1e+21}, "seebeck_coefficient_at_that_power_factor_microvolt_per_K": {"300 K": 194, "600 K": 225, "900 K": 241}, "gap_of_these_bands_eV": 3.14}, "ground_state": {"method": "r²SCAN+rVV10", "program": "dft", "energy_above_hull_meV_per_atom": 116, "magnetic_order": "none"}, "notes_on_the_results": {"notes": ["The holes are so heavy that they may hop rather than move in bands, which the calculation assumes.", "The bands have a gap of 3.14 eV, against a gap of 3.14 eV without spin–orbit coupling.", "Within 0.3 eV of their top, the valence bands have maxima at the zone-boundary point k = (0.5, 0, −0.5) (one valley), at the zone-boundary point k = (0, 0.5, 0.5) (one valley, 0.03 eV lower), at the zone-boundary point k = (0.5, 0, 0) (one valley, 0.10 eV lower) and at the zone-boundary point k = (0.5, 0.5, 0) (one valley, 0.25 eV lower). Here k is in the reciprocal axes of the conventional cell. Valleys with a barrier of under 15 meV between them count as one. Where two bands cross, the interpolation can make the crossing look like a valley.", "The sums count the calculated bands' states within 1.2 eV of the band edges, with BoltzTraP2's limit on the Fermi function's argument (fd._FD_XMAX) set to 60. For the second set, our script finds the mean squared velocity at each energy in bins of 0.005 meV, on up to eight randomly shifted k-meshes.", "BoltzTraP2 interpolated the bands from 182 k-points that symmetry leaves distinct, and misses further points near the edges by about 1 meV. The crystal's lattice planes lie up to 9.8 Å apart, so each k-point near a band edge was put on a line of 12 across the zone, at right angles to those planes. As a check, the sums were repeated with lines of half as many, and with a Fourier series that is smoother from one line to the next, each time with other random shifts. That changes the given tables of Seebeck coefficients and conductivities by 5% or less, with a coefficient's size taken as at least 86 μV/K and at most 500.", "The highest power factor is sought among the dopings of 10¹⁷ to 10²¹ per cm³ that give the coefficient the carriers' own sign, and leave the Fermi level within 0.5 eV of the gap. At 300, 600 and 900 K it is still rising at one of those limits.", "The remaining notes are on the crystal's structure and ground state.", "Its volume ends 8% smaller than in the measured structure from which it began. The calculation leaves out thermal and zero-point expansion."]}, "run_times": {"this_property": ["r²SCAN single point, 2 runs (55 atoms): 9 s (24 k-points) and 29 s (90 k-points) on 16 vCPUs (AMD EPYC).", "r²SCAN single point with band energies, 2 runs (55 atoms, 24 k-points): 20 s (bands at 67 k-points) and 24 s (bands at 107 k-points) on 16 vCPUs (AMD EPYC).", "r²SCAN+SOC single point with band energies, 2 runs (55 atoms, 24 k-points): 70 s (bands at 40 k-points) and 77 s (bands at 46 k-points) on 16 vCPUs (Intel Xeon).", "r²SCAN+SOC single point with band energies (55 atoms, 24 k-points, bands at 142 k-points): 3.8 min on 16 vCPUs (Intel Xeon).", "BoltzTraP2, band interpolation and Boltzmann transport, 3 runs (55 atoms, 16 bands): from 11 s (92 irreducible k-points) to 12 s (182 irreducible k-points) on 4 vCPUs (AMD EPYC), summing to 34 s.", "BoltzTraP2, band interpolation and search for valleys (55 atoms, 16 bands, 46 irreducible k-points): 2 s on 4 vCPUs (AMD EPYC).", "Together these used 2.1 vCPU-hours."]}}